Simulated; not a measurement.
{"series": "A molecule parts over two of the surface's atoms (the proton's relay: none; the surface: AlN(10-10), with one F on each top Al and one H on each top N; the site: 1; the cation's halogens: F; the atoms to which its halves are drawn: Al and N)", "what_changes": "the etchant", "about": "These values are gathered from the members' own records, and the series may have further members that aren't given here. A pair of members is compared in the methods that have both. The methods disagree on it if two put it in opposite orders, each by more than any stated margin, and it's otherwise too close to tell if one is within that margin. Signs are counted likewise. A percentage is null where the mean size is within the margin. Agreement between methods doesn't show that they're right.", "quantities": [{"quantity": "the barrier from the lowest earlier minimum on the surface to the saddle, in eV", "methods_and_checks": ["Plane-wave PAW DFT on slabs in VASP 6.6.1, with no zero-point terms. A learned potential proposed the structures, r²SCAN+rVV10 converged them, and any other method is a single point on those. This sort of step hasn't been checked against measurements. Where 17 saddles from the same search were set against experiments, mostly for small molecules on silicon and metals, r²SCAN+rVV10's energy from the gas was off by 0.38 eV on average (70% of their mean size), and too low in 16. These checks, and any counts of repeated searches, are from calculations in our DFT code, another code. The quickest 26 of 28 steps that were searched afresh in both codes had the same sort of outcome, though in one a search found only a part of the path. Their r²SCAN+rVV10 barriers and other energies differed by a mean 0.018 eV (under 2%), and by at most 0.05 eV but for two reaction energies (0.13 and 0.28 eV), whose searches probably found different products. The other 2 weren't compared. RPBE has no dispersion term, so can put a state that dispersion binds, as it does a large adsorbed molecule, far too high. The methods' agreement is therefore also counted without it."], "members": [{"member": "HCl", "note": "Its own record lists a doubt.", "r²SCAN+rVV10": 2.13, "HSE06-D3(BJ)": 2.21, "rev-vdW-DF2": 2.14, "RPBE": 2.54}, {"member": "HF", "note": "Its own record lists a doubt. Its path starts after some of the surface's atoms have changed their bonds, whose barrier wasn't calculated.", "r²SCAN+rVV10": 1.59, "HSE06-D3(BJ)": 1.74, "rev-vdW-DF2": 1.64, "RPBE": 1.96}], "agreement": {"margin": 0.03, "all methods but RPBE": {"on_each_member's_sign": {"agree": 2, "disagree": 0}, "on_each_pair's_order": {"agree": 1, "disagree": 0}}, "all methods": {"on_each_member's_sign": {"agree": 2, "disagree": 0}, "on_each_pair's_order": {"agree": 1, "disagree": 0}}, "HSE06-D3(BJ) against r²SCAN+rVV10": {"on_each_member's_sign": {"agree": 2, "disagree": 0}, "on_each_pair's_order": {"agree": 1, "disagree": 0}, "mean_difference": 0.115, "mean_absolute_difference_as_percent_of_the_mean_size": 6.2, "mean_absolute_difference_in_changes_between_members_as_percent_of_their_mean_size": 13.0}, "rev-vdW-DF2 against r²SCAN+rVV10": {"on_each_member's_sign": {"agree": 2, "disagree": 0}, "on_each_pair's_order": {"agree": 1, "disagree": 0}, "mean_difference": 0.03, "mean_absolute_difference_as_percent_of_the_mean_size": 1.6, "mean_absolute_difference_in_changes_between_members_as_percent_of_their_mean_size": 7.4}, "RPBE against r²SCAN+rVV10": {"on_each_member's_sign": {"agree": 2, "disagree": 0}, "on_each_pair's_order": {"agree": 1, "disagree": 0}, "mean_difference": 0.39, "mean_absolute_difference_as_percent_of_the_mean_size": 21.0, "mean_absolute_difference_in_changes_between_members_as_percent_of_their_mean_size": 7.4}}}, {"quantity": "the largest rise on the whole way from the reactants to the products, any desorption included, in eV", "methods_and_checks": ["Plane-wave PAW DFT on slabs in VASP 6.6.1, with no zero-point terms. A learned potential proposed the structures, r²SCAN+rVV10 converged them, and any other method is a single point on those. This sort of step hasn't been checked against measurements. Where 17 saddles from the same search were set against experiments, mostly for small molecules on silicon and metals, r²SCAN+rVV10's energy from the gas was off by 0.38 eV on average (70% of their mean size), and too low in 16. These checks, and any counts of repeated searches, are from calculations in our DFT code, another code. The quickest 26 of 28 steps that were searched afresh in both codes had the same sort of outcome, though in one a search found only a part of the path. Their r²SCAN+rVV10 barriers and other energies differed by a mean 0.018 eV (under 2%), and by at most 0.05 eV but for two reaction energies (0.13 and 0.28 eV), whose searches probably found different products. The other 2 weren't compared. RPBE has no dispersion term, so can put a state that dispersion binds, as it does a large adsorbed molecule, far too high. The methods' agreement is therefore also counted without it."], "members": [{"member": "HCl", "note": "Its own record lists a doubt.", "r²SCAN+rVV10": 2.13, "HSE06-D3(BJ)": 2.21, "rev-vdW-DF2": 2.14, "RPBE": 2.54}, {"member": "HF", "note": "Its own record lists a doubt. Its path starts after some of the surface's atoms have changed their bonds, whose barrier wasn't calculated.", "r²SCAN+rVV10": 1.59, "HSE06-D3(BJ)": 1.74, "rev-vdW-DF2": 1.64, "RPBE": 1.96}], "agreement": {"margin": 0.03, "all methods but RPBE": {"on_each_member's_sign": {"agree": 2, "disagree": 0}, "on_each_pair's_order": {"agree": 1, "disagree": 0}}, "all methods": {"on_each_member's_sign": {"agree": 2, "disagree": 0}, "on_each_pair's_order": {"agree": 1, "disagree": 0}}, "HSE06-D3(BJ) against r²SCAN+rVV10": {"on_each_member's_sign": {"agree": 2, "disagree": 0}, "on_each_pair's_order": {"agree": 1, "disagree": 0}, "mean_difference": 0.115, "mean_absolute_difference_as_percent_of_the_mean_size": 6.2, "mean_absolute_difference_in_changes_between_members_as_percent_of_their_mean_size": 13.0}, "rev-vdW-DF2 against r²SCAN+rVV10": {"on_each_member's_sign": {"agree": 2, "disagree": 0}, "on_each_pair's_order": {"agree": 1, "disagree": 0}, "mean_difference": 0.03, "mean_absolute_difference_as_percent_of_the_mean_size": 1.6, "mean_absolute_difference_in_changes_between_members_as_percent_of_their_mean_size": 7.4}, "RPBE against r²SCAN+rVV10": {"on_each_member's_sign": {"agree": 2, "disagree": 0}, "on_each_pair's_order": {"agree": 1, "disagree": 0}, "mean_difference": 0.39, "mean_absolute_difference_as_percent_of_the_mean_size": 21.0, "mean_absolute_difference_in_changes_between_members_as_percent_of_their_mean_size": 7.4}}}, {"quantity": "the saddle's energy from the gas, in eV", "methods_and_checks": ["Plane-wave PAW DFT on slabs in VASP 6.6.1, with no zero-point terms. A learned potential proposed the structures, r²SCAN+rVV10 converged them, and any other method is a single point on those. This sort of step hasn't been checked against measurements. Where 17 saddles from the same search were set against experiments, mostly for small molecules on silicon and metals, r²SCAN+rVV10's energy from the gas was off by 0.38 eV on average (70% of their mean size), and too low in 16. These checks, and any counts of repeated searches, are from calculations in our DFT code, another code. The quickest 26 of 28 steps that were searched afresh in both codes had the same sort of outcome, though in one a search found only a part of the path. Their r²SCAN+rVV10 barriers and other energies differed by a mean 0.018 eV (under 2%), and by at most 0.05 eV but for two reaction energies (0.13 and 0.28 eV), whose searches probably found different products. The other 2 weren't compared. RPBE has no dispersion term, so can put a state that dispersion binds, as it does a large adsorbed molecule, far too high. The methods' agreement is therefore also counted without it."], "members": [{"member": "HCl", "note": "Its own record lists a doubt.", "r²SCAN+rVV10": 1.68, "HSE06-D3(BJ)": 1.77, "rev-vdW-DF2": 1.75, "RPBE": 2.54}, {"member": "HF", "note": "Its own record lists a doubt. Its path starts after some of the surface's atoms have changed their bonds, whose barrier wasn't calculated.", "r²SCAN+rVV10": 1.02, "HSE06-D3(BJ)": 1.26, "rev-vdW-DF2": 1.18, "RPBE": 1.81}], "agreement": {"margin": 0.03, "all methods but RPBE": {"on_each_member's_sign": {"agree": 2, "disagree": 0}, "on_each_pair's_order": {"agree": 1, "disagree": 0}}, "all methods": {"on_each_member's_sign": {"agree": 2, "disagree": 0}, "on_each_pair's_order": {"agree": 1, "disagree": 0}}, "HSE06-D3(BJ) against r²SCAN+rVV10": {"on_each_member's_sign": {"agree": 2, "disagree": 0}, "on_each_pair's_order": {"agree": 1, "disagree": 0}, "mean_difference": 0.165, "mean_absolute_difference_as_percent_of_the_mean_size": 12.2, "mean_absolute_difference_in_changes_between_members_as_percent_of_their_mean_size": 22.7}, "rev-vdW-DF2 against r²SCAN+rVV10": {"on_each_member's_sign": {"agree": 2, "disagree": 0}, "on_each_pair's_order": {"agree": 1, "disagree": 0}, "mean_difference": 0.115, "mean_absolute_difference_as_percent_of_the_mean_size": 8.5, "mean_absolute_difference_in_changes_between_members_as_percent_of_their_mean_size": 13.6}, "RPBE against r²SCAN+rVV10": {"on_each_member's_sign": {"agree": 2, "disagree": 0}, "on_each_pair's_order": {"agree": 1, "disagree": 0}, "mean_difference": 0.825, "mean_absolute_difference_as_percent_of_the_mean_size": 61.1, "mean_absolute_difference_in_changes_between_members_as_percent_of_their_mean_size": 10.6}}}, {"quantity": "the adsorption energy, in eV", "methods_and_checks": ["Plane-wave PAW DFT on slabs in VASP 6.6.1, with no zero-point terms. A learned potential proposed the structures, r²SCAN+rVV10 converged them, and any other method is a single point on those. This sort of step hasn't been checked against measurements. Where 17 saddles from the same search were set against experiments, mostly for small molecules on silicon and metals, r²SCAN+rVV10's energy from the gas was off by 0.38 eV on average (70% of their mean size), and too low in 16. These checks, and any counts of repeated searches, are from calculations in our DFT code, another code. The quickest 26 of 28 steps that were searched afresh in both codes had the same sort of outcome, though in one a search found only a part of the path. Their r²SCAN+rVV10 barriers and other energies differed by a mean 0.018 eV (under 2%), and by at most 0.05 eV but for two reaction energies (0.13 and 0.28 eV), whose searches probably found different products. The other 2 weren't compared. RPBE has no dispersion term, so can put a state that dispersion binds, as it does a large adsorbed molecule, far too high. The methods' agreement is therefore also counted without it."], "members": [{"member": "HCl", "note": "Its own record lists a doubt.", "r²SCAN+rVV10": -0.45, "HSE06-D3(BJ)": -0.44, "rev-vdW-DF2": -0.39, "RPBE": 0.0}, {"member": "HF", "note": "Its own record lists a doubt. Its path starts after some of the surface's atoms have changed their bonds, whose barrier wasn't calculated.", "r²SCAN+rVV10": -0.57, "HSE06-D3(BJ)": -0.48, "rev-vdW-DF2": -0.46, "RPBE": -0.15}], "agreement": {"margin": 0.03, "all methods but RPBE": {"on_each_member's_sign": {"agree": 2, "disagree": 0}, "on_each_pair's_order": {"agree": 1, "disagree": 0}}, "all methods": {"on_each_member's_sign": {"agree": 1, "disagree": 0, "too_close_to_tell": 1}, "on_each_pair's_order": {"agree": 1, "disagree": 0}}, "HSE06-D3(BJ) against r²SCAN+rVV10": {"on_each_member's_sign": {"agree": 2, "disagree": 0}, "on_each_pair's_order": {"agree": 1, "disagree": 0}, "mean_difference": 0.05, "mean_absolute_difference_as_percent_of_the_mean_size": 9.8, "mean_absolute_difference_in_changes_between_members_as_percent_of_their_mean_size": 66.7}, "rev-vdW-DF2 against r²SCAN+rVV10": {"on_each_member's_sign": {"agree": 2, "disagree": 0}, "on_each_pair's_order": {"agree": 1, "disagree": 0}, "mean_difference": 0.085, "mean_absolute_difference_as_percent_of_the_mean_size": 16.7, "mean_absolute_difference_in_changes_between_members_as_percent_of_their_mean_size": 41.7}, "RPBE against r²SCAN+rVV10": {"on_each_member's_sign": {"agree": 1, "disagree": 0, "too_close_to_tell": 1}, "on_each_pair's_order": {"agree": 1, "disagree": 0}, "mean_difference": 0.435, "mean_absolute_difference_as_percent_of_the_mean_size": 85.3, "mean_absolute_difference_in_changes_between_members_as_percent_of_their_mean_size": 25.0}}}, {"quantity": "the reaction energy, in eV", "methods_and_checks": ["Plane-wave PAW DFT on slabs in VASP 6.6.1, with no zero-point terms. A learned potential proposed the structures, r²SCAN+rVV10 converged them, and any other method is a single point on those. This sort of step hasn't been checked against measurements. Where 17 saddles from the same search were set against experiments, mostly for small molecules on silicon and metals, r²SCAN+rVV10's energy from the gas was off by 0.38 eV on average (70% of their mean size), and too low in 16. These checks, and any counts of repeated searches, are from calculations in our DFT code, another code. The quickest 26 of 28 steps that were searched afresh in both codes had the same sort of outcome, though in one a search found only a part of the path. Their r²SCAN+rVV10 barriers and other energies differed by a mean 0.018 eV (under 2%), and by at most 0.05 eV but for two reaction energies (0.13 and 0.28 eV), whose searches probably found different products. The other 2 weren't compared. RPBE has no dispersion term, so can put a state that dispersion binds, as it does a large adsorbed molecule, far too high. The methods' agreement is therefore also counted without it."], "members": [{"member": "HCl", "note": "Its own record lists a doubt. Its path ends as *AlF–Cl + H (on 1 N).", "r²SCAN+rVV10": 0.51, "HSE06-D3(BJ)": 0.6, "rev-vdW-DF2": 0.66, "RPBE": 1.36}, {"member": "HF", "note": "Its own record lists a doubt. Its path starts after some of the surface's atoms have changed their bonds, whose barrier wasn't calculated. Its path ends as *AlF–F + H (on 1 N).", "r²SCAN+rVV10": -0.03, "HSE06-D3(BJ)": 0.22, "rev-vdW-DF2": 0.17, "RPBE": 0.7}], "agreement": {"margin": 0.03, "all methods but RPBE": {"on_each_member's_sign": {"agree": 1, "disagree": 0, "too_close_to_tell": 1}, "on_each_pair's_order": {"agree": 1, "disagree": 0}}, "all methods": {"on_each_member's_sign": {"agree": 1, "disagree": 0, "too_close_to_tell": 1}, "on_each_pair's_order": {"agree": 1, "disagree": 0}}, "HSE06-D3(BJ) against r²SCAN+rVV10": {"on_each_member's_sign": {"agree": 1, "disagree": 0, "too_close_to_tell": 1}, "on_each_pair's_order": {"agree": 1, "disagree": 0}, "mean_difference": 0.17, "mean_absolute_difference_as_percent_of_the_mean_size": 63.0, "mean_absolute_difference_in_changes_between_members_as_percent_of_their_mean_size": 29.6}, "rev-vdW-DF2 against r²SCAN+rVV10": {"on_each_member's_sign": {"agree": 1, "disagree": 0, "too_close_to_tell": 1}, "on_each_pair's_order": {"agree": 1, "disagree": 0}, "mean_difference": 0.175, "mean_absolute_difference_as_percent_of_the_mean_size": 64.8, "mean_absolute_difference_in_changes_between_members_as_percent_of_their_mean_size": 9.3}, "RPBE against r²SCAN+rVV10": {"on_each_member's_sign": {"agree": 1, "disagree": 0, "too_close_to_tell": 1}, "on_each_pair's_order": {"agree": 1, "disagree": 0}, "mean_difference": 0.79, "mean_absolute_difference_as_percent_of_the_mean_size": 292.6, "mean_absolute_difference_in_changes_between_members_as_percent_of_their_mean_size": 22.2}}}]}